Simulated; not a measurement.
{"formula": "Ag2GeF6", "space_group": "P2_1/c", "property": "Seebeck coefficient against doping and temperature", "of": {"carriers": "holes"}, "method": {"name": "Boltzmann equation at a constant relaxation time, on HSE06's bands with spin–orbit coupling, as our own script fitted them to its levels and r²SCAN's", "program": "The DFT code and BoltzTraP2 26.3.1", "known_error": "In our only tests with gaps over 1 eV in r²SCAN, on three oxides and TiCoSb, whose gaps reach 2.2 eV, it fell short of all 14 measured coefficients, typically by a third."}, "notes": ["BoltzTraP2 interpolated the bands from 145 k-points that symmetry leaves distinct, and misses further points near the edges by about 2 meV.", "Each mass is that of one parabolic band with as many holes and the same conductivity or Seebeck coefficient.", "The values without an axis are for grains of all orientations side by side. In so low a symmetry the axes are the conductivity's principal ones, which are found anew at each doping and temperature.", "While one sign of carrier conducts, the coefficient depends on how the relaxation time changes with energy, and not on its length. The second set of values has scattering in proportion to the density of states, which in doped crystals missed measurements by more, nearly always falling short, and sometimes had the wrong sign.", "Doping only moves the Fermi level in the static crystal's bands, which is crude at 10²¹ per cm³. Phonon drag and polarons are left out, and whether the crystal can be so doped or so heated isn't calculated.", "The remaining notes are on the crystal's structure and ground state.", "r²SCAN puts Cu's and Ag's filled d levels too high, so such a compound's gap is typically 1 to 2 eV too narrow, and can close."], "caution": "Some of these results are doubtful; see the notes after them.", "values": {"net_doping_per_cm3": [1e+18, 1e+19, 1e+20, 1e+21], "seebeck_coefficient_microvolt_per_K": {"300 K": [838, 639, 441, 242], "600 K": [873, 675, 476, 276], "900 K": [897, 698, 500, 300]}, "seebeck_coefficient_with_scattering_by_density_of_states_microvolt_per_K": {"300 K": [810, 612, 414, 223], "600 K": [871, 673, 474, 276], "900 K": [897, 699, 500, 301]}, "seebeck_coefficient_by_axis_microvolt_per_K": {"best conducting": {"300 K": [840, 641, 443, 244], "600 K": [869, 671, 472, 272], "900 K": [890, 691, 493, 293]}, "second": {"300 K": [830, 632, 433, 235], "600 K": [880, 681, 483, 284], "900 K": [905, 707, 508, 310]}, "third": {"300 K": [842, 644, 445, 244], "600 K": [879, 680, 482, 282], "900 K": [910, 711, 513, 314]}}, "conductivity_over_relaxation_time_1e18_per_ohm_m_s": {"300 K": [0.0012, 0.012, 0.12, 1.2], "600 K": [0.00075, 0.0075, 0.075, 0.72], "900 K": [0.00052, 0.0052, 0.052, 0.51]}, "conductivity_over_relaxation_time_by_axis_1e18_per_ohm_m_s": {"best conducting": {"300 K": [0.0023, 0.023, 0.22, 2.1], "600 K": [0.0014, 0.014, 0.13, 1.3], "900 K": [0.00092, 0.0092, 0.092, 0.89]}, "second": {"300 K": [0.00096, 0.0096, 0.095, 0.89], "600 K": [0.00058, 0.0058, 0.058, 0.55], "900 K": [0.00042, 0.0042, 0.042, 0.41]}, "third": {"300 K": [0.00051, 0.0051, 0.05, 0.48], "600 K": [0.00032, 0.0032, 0.031, 0.3], "900 K": [0.00023, 0.0023, 0.023, 0.22]}}, "fermi_level_below_the_valence_band_top_eV": {"300 K": [-0.2, -0.14, -0.08, -0.02], "600 K": [-0.45, -0.34, -0.22, -0.09], "900 K": [-0.72, -0.54, -0.36, -0.18]}, "conductivity_mass_in_electron_masses": {"300 K": [23, 23, 23, 24], "600 K": [38, 38, 38, 39], "900 K": [54, 54, 54, 56]}, "seebeck_mass_in_electron_masses": {"300 K": [14, 14, 14, 14], "600 K": [9.5, 9.5, 9.4, 9.1], "900 K": [7.6, 7.6, 7.5, 7.3]}, "highest_power_factor_over_relaxation_time_1e10_W_per_m_K2_s": {"300 K": 6.8, "600 K": 5.5, "900 K": 4.6}, "doping_at_that_power_factor_per_cm3": {"300 K": 1e+21, "600 K": 1e+21, "900 K": 1e+21}, "seebeck_coefficient_at_that_power_factor_microvolt_per_K": {"300 K": 242, "600 K": 276, "900 K": 300}, "gap_of_these_bands_eV": 3.85}, "structure": {"cell": {"a": 5.421, "b": 7.122, "c": 7.275, "beta": 121.33}, "sites": [["Ag", "4e", 0.2906, 0.061, 0.6703], ["Ge", "2a", 0, 0, 0], ["F", "4e", 0.2015, 0.716, 0.5627], ["F", "4e", 0.1409, 0.0374, 0.2821], ["F", "4e", 0.308, 0.1254, 1.0257]], "relaxed_in": "r²SCAN", "starting_structure": "a calculated one from the Alexandria database"}, "ground_state": {"method": "r²SCAN", "program": "dft", "energy_above_hull_meV_per_atom": 0, "magnetic_order": "none"}, "notes_on_the_results": {"notes": ["The holes are so heavy that they may hop rather than move in bands, which the calculation assumes.", "The bands are r²SCAN's, corrected by a fit to HSE06's own levels at 39 k-points. Near the edges the fit misses a point that is left out of it by about 4 meV, on average.", "The bands have a gap of 3.85 eV, against a gap of 2.31 eV in r²SCAN with spin–orbit coupling.", "Within 0.3 eV of their top, the valence bands have maxima at Γ (one valley), at Γ (one valley, 0.02 eV lower), at the zone-boundary point k = (0.5, 0.5, −0.5) (one valley, 0.09 eV lower), at the zone-boundary point k = (0.5, 0.5, −0.5) (one valley, 0.14 eV lower) and further off at other points. Here k is in the reciprocal axes of the conventional cell. Valleys with a barrier of under 15 meV between them count as one.", "The highest power factor is sought among the dopings of 10¹⁷ to 10²¹ per cm³ that give the coefficient the carriers' own sign, and leave the Fermi level within 0.5 eV of the gap. At 300, 600 and 900 K it is still rising at one of those limits.", "The remaining notes are on the crystal's structure and ground state.", "The crystal's relaxation moved far from the starting structure."]}, "run_times": {"this_property": ["r²SCAN+SOC single point with band energies, 5 runs (18 atoms, 40 k-points): from 8 s (bands at 8 k-points) to 48 s (bands at 74 k-points) on 16 vCPUs, summing to 2.3 min.", "Gaussian-process model of a hybrid's correction to the bands, 3 runs: 2 to 4 s each on 4 vCPUs (Intel Xeon), summing to 8 s.", "HSE06+SOC single point with band energies, 4 runs (18 atoms, 20 k-points, light settings): from 85 s to 96 s (both of those: bands at 6 k-points) on 32 vCPUs (Intel Xeon), summing to 6.2 min.", "BoltzTraP2, band interpolation and Boltzmann transport (18 atoms, 19 bands, 145 irreducible k-points): 11 s on 4 vCPUs (Intel Xeon).", "BoltzTraP2, band interpolation and search for valleys (18 atoms, 19 bands, 145 irreducible k-points): 6 s on 4 vCPUs (Intel Xeon).", "Together these used 3.9 vCPU-hours."]}}